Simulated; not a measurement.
{"formula": "Mg3ZnGa2", "space_group": "Ibam", "property": "plasma frequency and Fermi velocity", "method": {"name": "r²SCAN", "program": "The DFT code and BoltzTraP2 26.3.1", "known_error": "In our tests on 28 metals, its plasma frequencies missed the measured ones by 13% in the median and were mostly too high, most of all in the magnets Fe and FeSn, at 1.7 and 2.6 times the measured."}, "notes": ["BoltzTraP2 interpolated the bands from 1024 irreducible k-points. The sums over the Fermi surface are at 300 K, without spin–orbit coupling. The plasma frequency is Drude's, unscreened. All electrons are taken to have one mean free path λ, which isn't calculated. Correlations that make electrons heavier are left out."], "values": {"plasma_frequency_eV": 5.95, "rms_fermi_velocity_1e5_m_per_s": 9.42, "resistivity_times_mean_free_path_1e-16_ohm_m2": 14.2, "lowest_plasma_frequency_eV": 4.4, "highest_plasma_frequency_eV": 6.77, "resistivity_times_mean_free_path_along_best_axis_1e-16_ohm_m2": 11.6, "resistivity_times_mean_free_path_along_worst_axis_1e-16_ohm_m2": 21.7}, "structure": {"cell": {"a": 5.66, "b": 14.115, "c": 5.743}, "sites": [["Mg", "4a", 0, 0, 0.25], ["Mg", "8j", 0.2455, 0.1771, 0], ["Zn", "4b", 0.5, 0, 0.25], ["Ga", "8j", 0.2366, 0.3716, 0]], "relaxed_in": "r²SCAN", "starting_structure": "a calculated one from the Alexandria database"}, "ground_state": {"method": "r²SCAN", "program": "dft", "energy_above_hull_meV_per_atom": 65, "magnetic_order": "none"}, "notes_on_the_results": {"notes": ["The plasma frequency is 6.77 eV along c, 6.40 along a and 4.40 along b, with a root mean square of 5.95. On their own k-mesh, these sums have 0.29 states per eV and atom at the Fermi level.", "The resistivity times λ is 11.6 × 10⁻¹⁶ Ω m² along c, 12.6 along a and 21.7 along b, with a harmonic mean of 14.2."]}, "run_times": {"this_property": ["r²SCAN single point with band energies, 7 runs (12 atoms, 200 k-points): from 11 s (bands at 65 k-points) to 37 s (bands at 320 k-points) on 16 vCPUs, summing to 2.8 min.", "BoltzTraP2, band interpolation and Boltzmann transport, 4 runs (12 atoms): from 9 s (6 bands, 65 irreducible k-points) to 14 s (7 bands, 1,024 irreducible k-points) on 4 vCPUs (AMD EPYC), summing to 46 s.", "Together these used 48 vCPU-minutes."]}}